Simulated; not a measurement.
{"formula": "Hf4C2BiAs", "space_group": "P-6m2", "property": "optical response and colour of a metal", "method": {"name": "r²SCAN", "program": "dft", "known_error": "In our tests on 21 metals, its reflectance near 633 nm missed the measured one by 4 percentage points in the median, but by 19 to 28 in copper, TiN and AuAl₂, and in an earlier test by 38 in VN."}, "notes": ["The spectrum is that of independent particles, without local fields or spin–orbit coupling. The free electrons' damping isn't calculated, but taken as 0.1 eV. The transitions between bands are smeared by 0.1 eV, and their lifetimes, which would smooth peaks and dips, are left out.", "A reflectance is a flat surface's at normal incidence, and the colour is that of its mirror reflection in daylight. They and ε are means over polarisations. The film is free-standing and has that mean ε, and the sunlight is AM1.5G. The sphere is far smaller than the wavelength, and a value for a range is a mean over photon energy.", "The lowest plasmon is taken as the first energy at which ε₁ rises through zero with an ε₂ under 2, or under 5 if that zero is sharp. The strongest peak of energy loss can lie far higher."], "structure": {"cell": {"a": 3.427, "c": 13.355}, "sites": [["Hf", "2g", 0, 0, 0.3603], ["Hf", "2h", "1/3", "2/3", 0.1806], ["C", "2i", "2/3", "1/3", 0.2677], ["Bi", "1a", 0, 0, 0], ["As", "1d", "1/3", "2/3", 0.5]], "relaxed_in": "r²SCAN", "starting_structure": "a calculated one from the Open Quantum Materials Database"}, "values": {"unscreened_plasma_energy_of_free_electrons_eV": 4.23, "least_unscreened_plasma_energy_over_polarisations_eV": 1.91, "polarisation_of_plasmon_and_onset": "across c", "lowest_plasmon_eV": 7.75, "interband_onset_eV": null, "reflectance_percent": {"450 nm": 43, "550 nm": 57, "633 nm": 57, "650 nm": 57}, "permittivity_at_633_nm": {"ε1": -3.1, "ε2": 17}, "interband_ε2": {"0.5 eV": 50, "0.75 eV": 37, "1 eV": 42, "1.25 eV": 32, "1.5 eV": 23, "2 eV": 17, "3 eV": 9.5, "5 eV": 11}, "plasmonic_quality_−ε1/ε2_at_633_nm": 0.18, "colour_CIELAB": {"L*": 80, "a*": -5, "b*": 13, "C*": 14}, "sunlight_absorbed_by_an_opaque_piece_percent": 42, "daylight_through_a_10_nm_film_percent": 31, "width_of_hyperbolic_range_eV": 0.0, "absorption_of_a_small_sphere_in_water_um2_per_um3": {"400 to 700 nm": 20, "700 to 1350 nm": 4.9}, "mean_interband_ε2_from_800_to_2500_nm": 36}, "ground_state": {"method": "r²SCAN", "program": "dft", "energy_above_hull_meV_per_atom": 50, "magnetic_order": "none"}, "notes_on_the_results": {"notes": ["The free electrons' plasma energy is 4.23 eV (5.0 across c and 1.9 along c). The plasmon is given for light polarised across c, where the crystal conducts best. That polarisation's ε₁ first rises through zero at 2.87 eV, but with an ε₂ of 6.6 that is too damped to count as a plasmon. The lowest zero that is sharp, or has little loss, is the plasmon at 7.75 eV. By axis, the lowest plasmons are: 7.75 eV (a zero at 2.87 eV is too damped) across c and none under 8 eV (a zero at 0.17 eV is too damped) along c.", "Up to 8 eV, the mean ε₂ of the transitions between bands has a local peak of 15 at 4.4 eV. For light polarised across c, the ε₂ of the transitions between bands is already over 1 at 0.3 eV, the lowest energy that is looked at, so no onset is given. A clear window, in which it stays under 1 just above the plasmon, is looked for only where the plasmon lies under 5 eV.", "At 633 nm, by axis, ε is −9.0 + 19i across c and 8.8 + 15i along c. Depending on the polarisation, it reflects 64% across c and 43% along c, a contrast of 20 points by the unrounded values.", "Between 0.5 and 5 eV, a small sphere of it in water absorbs with its most prominent peak at 2.76 eV, where its cross-section for each volume is 30 μm² per μm³ and ε is −1.2 + 6.8i for the polarisation that absorbs most. By 5 eV that cross-section has risen further, to 48. The sphere's plasmon needs ε₁ near −3.5 and a small ε₂.", "From 0.3 eV, the lowest energy that is looked at, to 2.86 eV, ε₁ is negative for one polarisation and positive for another, and that is the widest of several such stretches. But to count as hyperbolic it has to be larger in size than ε₂ in both, and no such range is 0.05 eV wide. Within that stretch it comes nearest at 2.32 eV, where ε is −9.1 + 11i across c and 12 + 15i along c."]}, "run_times": {"this_property": ["r²SCAN single point with independent-particle optics (8 atoms, 676 k-points, 133 bands, k·p interpolation between the k-points): 93 s on 4 vCPUs (AMD EPYC)."]}}